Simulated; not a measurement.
{"formula": "Fe15O16", "space_group": "C2/m", "property": "electric field gradients and quadrupole couplings", "method": {"name": "r²SCAN+U (U = 2.5 eV on Fe)", "program": "dft", "known_error": "In our tests on 74 crystals, none a known magnet or with a U, 83 quadrupole couplings lay typically 10% from the measured ones, but small ones can be far off, and in four salts with nearly degenerate d orbitals Fe's Mössbauer splittings were mostly 1.6 to 3 times too large."}, "notes": ["The gradients are for atoms at rest. Vzz is the tensor's principal value of largest size. A coupling is the size of eQVzz/h, for the isotope's tabulated quadrupole moment Q (Stone, IAEA, INDC(NDS)-0833, 2021). A site's number counts its element's sites in the structure's order.", "The gradients are those of the magnetic state, whose order, uneven filling of the orbitals or slight distortion can give a site a gradient or an asymmetry that the structure's symmetry forbids. Where it makes a site's atoms differ, the largest is given. An NQR line leaves out the hyperfine field of that order, which would split it.", "The remaining notes are on the crystal's structure and ground state.", "In our tests on oxides, the gap in r²SCAN with a U missed measured ones by 0.5 eV on average, and was about as often too wide as too narrow.", "r²SCAN+U can choose the wrong magnetic order, or give one to a crystal that really has none.", "With a U, an order of the d orbitals can distort a crystal far more than it really does."], "caution": "Some of these results are doubtful; see the notes after them.", "structure": {"cell": {"a": 10.532, "b": 6.138, "c": 10.669, "beta": 107.6}, "sites": [["Fe", "2a", 0, 0, 0], ["Fe", "2b", 0, 0.5, 0], ["Fe", "2c", 0, 0, 0.5], ["Fe", "4e", 0.25, 0.25, 0], ["Fe", "4i", 0.246, 0, 0.7447], ["Fe", "4i", 0.2495, 0, 0.2338], ["Fe", "4i", 0.3173, 0, 0.467], ["Fe", "8j", 0.0026, 0.249, 0.2557], ["O", "4i", 0.1157, 0, 0.8568], ["O", "4i", 0.1257, 0, 0.3806], ["O", "4i", 0.3801, 0, 0.12], ["O", "4i", 0.3845, 0, 0.6513], ["O", "8j", 0.1299, 0.2392, 0.1189], ["O", "8j", 0.1322, 0.2614, 0.6268]], "relaxed_in": "r²SCAN+U (U = 2.5 eV on Fe)", "starting_structure": "a calculated one from the Materials Project"}, "values": {"sites": {"Fe1": {"Vzz_1e21_V_per_m2": 18.1, "asymmetry": 0.23}, "Fe2": {"Vzz_1e21_V_per_m2": 14.2, "asymmetry": 0.0}, "Fe3": {"Vzz_1e21_V_per_m2": 15.2, "asymmetry": 0.39}, "Fe4": {"Vzz_1e21_V_per_m2": 13.4, "asymmetry": 0.42}, "Fe5": {"Vzz_1e21_V_per_m2": 14.3, "asymmetry": 0.03}, "Fe6": {"Vzz_1e21_V_per_m2": -17.6, "asymmetry": 0.03}, "Fe7": {"Vzz_1e21_V_per_m2": -9.51, "asymmetry": 0.07}, "Fe8": {"Vzz_1e21_V_per_m2": 15.2, "asymmetry": 0.09}, "O1": {"Vzz_1e21_V_per_m2": -1.09, "asymmetry": 0.41, "Vzz_axis": "along b", "isotope": "17O", "quadrupole_coupling_size_MHz": 0.675, "highest_NQR_line_MHz": 0.196}, "O2": {"Vzz_1e21_V_per_m2": 3.08, "asymmetry": 0.89, "Vzz_axis": "towards a neighbouring Fe", "isotope": "17O", "quadrupole_coupling_size_MHz": 1.91, "highest_NQR_line_MHz": 0.513}, "O3": {"Vzz_1e21_V_per_m2": 0.86, "asymmetry": 0.45, "Vzz_axis": "towards a neighbouring Fe", "isotope": "17O", "quadrupole_coupling_size_MHz": 0.533, "highest_NQR_line_MHz": 0.154}, "O4": {"Vzz_1e21_V_per_m2": 2.11, "asymmetry": 0.1, "Vzz_axis": "towards a neighbouring Fe", "isotope": "17O", "quadrupole_coupling_size_MHz": 1.3, "highest_NQR_line_MHz": 0.39}, "O5": {"Vzz_1e21_V_per_m2": -0.51, "asymmetry": 0.61, "Vzz_axis": "at 71° to its shortest bond (to Fe)", "isotope": "17O", "quadrupole_coupling_size_MHz": 0.318, "highest_NQR_line_MHz": 0.09}, "O6": {"Vzz_1e21_V_per_m2": 3.22, "asymmetry": 0.7, "Vzz_axis": "towards a neighbouring Fe", "isotope": "17O", "quadrupole_coupling_size_MHz": 1.99, "highest_NQR_line_MHz": 0.553}}}, "ground_state": {"method": "r²SCAN+U", "program": "dft", "energy_above_hull_meV_per_atom": 57, "magnetic_order": "ferrimagnetic"}, "notes_on_the_results": {"notes": ["By Löwdin's projections, O2's p orbital along the axis of Vzz holds 1.70 electrons, and the two across it 1.77 each on average; O4's p orbital along the axis of Vzz holds 1.72 electrons, and the two across it 1.77 each on average; O6's p orbital along the axis of Vzz holds 1.69 electrons, and the two across it 1.77 each on average. These counts move charge from anions to cations, so they compare only between sites with like neighbours, and to about 0.03 electron. In our tests an imbalance of under 0.2 electron followed the gradient poorly.", "Where the asymmetry is near 1, Vzz's sign and axis say little.", "The remaining notes are on the crystal's structure and ground state.", "The crystal's relaxation began in space group R-3m with 31 atoms in the primitive cell, and didn't keep that symmetry.", "The lowest calculated mixture of competing phases rests on the fitted energy of Fe, with which that metal's compounds are usually off by 0.1 eV for each of its atoms, and seldom by over 0.3. Alloys and other metal-rich compounds of Fe are left out in r²SCAN+U, and one of them might lower the mixture.", "The electrons with a U may settle in several states, and this is the lowest that a search found in this cell."]}, "run_times": {"this_property": ["r²SCAN+U single point with electric field gradients (31 atoms, 108 k-points, spin-polarised): 73 s on 16 vCPUs (AMD EPYC).", "r²SCAN+U single point (31 atoms, 108 k-points, spin-polarised): 1.7 min on 16 vCPUs (AMD EPYC).", "Together these used 47 vCPU-minutes."]}}